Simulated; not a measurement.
{"formula": "Na2UF6", "space_group": "P321", "property": "orbital make-up of the electronic states", "method": {"name": "r²SCAN+U (U = 1 eV on uranium), with Löwdin's projections of the states", "program": "dft", "known_error": "We haven't tested it with a U on an f shell, and without a U another choice of orbitals often changes a share by 10 to 60% of itself, and typically moves a centre by 0.1 eV, or by 0.3 for an early metal's d and 0.7 for a metal's p."}, "notes": ["The DFT code projects the states on free atoms' orbitals, made orthogonal by Löwdin's method, and our own script averages over energy, so counts and shares are approximate.", "A shell's centre is the mean energy of the middle 80% of its filled states, over all its element's atoms, and its marks are the means around their 10% and 90% points. Its count includes its share of the bonds, so a formally empty shell has one too.", "What a shell has below the lowest energy that is counted, as in the 2s bands of N, O and F, is left out, so its count can be short.", "Energies are from the valence-band top, and states are counted down to −12 eV. A shell may have gaps between its marks, so its centre is a mean and needn't be a level. Weight in a distant band can pull a mark far out, and the centre too.", "The U lowers the filled states of the shell that it acts on and raises the empty ones, so these figures depend on its size.", "In reality the 5f states of U are much changed by spin–orbit coupling and by correlation, which are left out, so their figures are only a rough guide.", "The shares of the highest filled and the lowest empty state are means over any states that are degenerate with them. Those within 0.3 eV can differ, since a flatter band nearby can outweigh that state.", "The rest of the states lies in shells that aren't named, such as most elements' outer s, or in no orbital, as between the atoms. Most metals' empty p shells aren't projected on, so their neighbours' counts and shares take in part of that weight.", "The d shell of U is wide enough to take in part of the neighbours' states, so its weight in the filled states can be too high.", "The remaining notes are on the crystal's structure and ground state.", "A real form can lie above another if it is made at high pressure or temperature. DFT can also misrank two forms, as r²SCAN puts rutile above anatase, and hcp Co above bcc.", "The ground state's moments on uranium are the spins alone, without the orbital moments that spin–orbit coupling brings. The real moments on uranium, and their order, may be quite different, or they may vanish.", "In our tests on UO₂, CeO₂ and CeF₃, the gap in r²SCAN+U was about 1 to 3 eV too narrow (against the measured gaps in Chen and Kaltsoyannis, J. Phys. Chem. C 126, 11426, 2022; Lukens et al., Chemical Science, 2023; and Itoh et al., Journal of Luminescence, 2009).", "With spin–orbit coupling a gap in r²SCAN+U is usually too narrow, so it needn't be nearer the real one than the gap without.", "r²SCAN+U can choose the wrong magnetic order, or give one to a crystal that really has none."], "caution": "The crystal's structure or ground state is in some doubt; see the notes after the results.", "values": {"filled_shells": {"U 6d": {"electrons_per_atom": 1.2, "centre_eV": -5.49, "lower_mark_eV": -6.1, "upper_mark_eV": -4.1}, "U 5f": {"electrons_per_atom": 2.5, "centre_eV": -1.0, "lower_mark_eV": -4.9, "upper_mark_eV": 0.0}, "F 2p": {"electrons_per_atom": 5.6, "centre_eV": -4.33, "lower_mark_eV": -5.8, "upper_mark_eV": -3.3}}, "shares_within_0.3_eV_of_the_valence_band_top_percent": {"U 5f": 91, "F 2p": 8, "the rest": 1}, "shares_within_0.3_eV_of_the_conduction_band_bottom_percent": {"U 5f": 93, "F 2p": 5, "U 6d": 1, "the rest": 1}, "shares_of_the_highest_filled_state_percent": {"U 5f": 90, "F 2p": 9, "the rest": 1}, "shares_of_the_lowest_empty_state_percent": {"U 5f": 94, "F 2p": 4, "the rest": 1}}, "structure": {"cell": {"a": 5.935, "c": 3.744}, "sites": [["Na", "2d", "1/3", "2/3", 0.4282], ["U", "1a", 0, 0, 0], ["F", "3e", 0.6241, 0, 0], ["F", "3f", 0.2526, 0, 0.5]], "relaxed_in": "r²SCAN+U (U = 1 eV on uranium)", "starting_structure": "a calculated one from the Materials Project"}, "ground_state": {"method": "r²SCAN+U", "program": "dft", "energy_above_hull_meV_per_atom": 18, "magnetic_order": "antiferromagnetic"}, "notes_on_the_results": {"notes": ["The remaining notes are on the crystal's structure and ground state.", "The crystal lies 18 meV per atom above another structure of this formula, a measured one (COD 1001038) in space group P3.", "An order of the f orbitals strains the crystal by up to 0.7% and shifts atoms by up to 0.02 Å, which is averaged out in the structure that is given.", "The electrons with a U may settle in several states, and this is the lowest that a search found in this cell."]}, "run_times": {"this_property": ["r²SCAN+U single point with density of states (18 atoms, 100 k-points, 968-point k-mesh for the density of states, spin-polarised): 91 s on 16 vCPUs (AMD EPYC)."]}}